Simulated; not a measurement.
{"formula": "C13H12N4O", "space_group": "P2_1", "property": "electric field gradients and quadrupole couplings", "method": {"name": "r²SCAN+rVV10", "program": "dft", "known_error": "In our tests on 74 crystals, 83 quadrupole couplings of various elements lay typically 10% from the measured ones, and within 25% four times in five, though small ones can be far off."}, "notes": ["The gradients are for atoms at rest. Vzz is the tensor's principal value of largest size. A coupling is the size of eQVzz/h, for the isotope's tabulated quadrupole moment Q (Stone, IAEA, INDC(NDS)-0833, 2021). A site's number counts its element's sites in the structure's order.", "Our tests had no ²H, and no ¹⁴N in a molecule. Where water or a CH₃, NH₃ or NH₄ group turns, a measured coupling is an average, and can be far smaller.", "The remaining notes are on the crystal's structure and ground state.", "In a crystal of molecules, the gap in r²SCAN+rVV10 was typically 35 to 45% narrower than by G₀W₀ in our tests."], "caution": "Some of these results are doubtful; see the notes after them.", "structure": {"cell": {"a": 4.239, "b": 8.199, "c": 16.031, "beta": 93.09}, "sites": [["C", "2a", 0.0553, 0, 0.2548], ["C", "2a", 0.0107, 0.4218, 0.0619], ["C", "2a", 0.0474, 0.5121, 0.5916], ["C", "2a", 0.1009, 0.5738, 0.6719], ["C", "2a", 0.1887, 0.584, 0.5244], ["C", "2a", 0.1794, 0.1553, 0.7106], ["C", "2a", 0.3281, 0.5785, 0.1304], ["C", "2a", 0.2785, 0.2534, 0.785], ["C", "2a", 0.2992, 0.7081, 0.6848], ["C", "2a", 0.3076, 0.4621, 0.8724], ["C", "2a", 0.3888, 0.7169, 0.5376], ["C", "2a", 0.4434, 0.7787, 0.618], ["C", "2a", 0.5127, 0.7226, 0.1473], ["H", "2a", -0.0764, 0.1612, 0.6979], ["H", "2a", 0.1496, 0.0957, 0.216], ["H", "2a", 0.1113, 0.9097, 0.4191], ["H", "2a", 0.1402, 0.5356, 0.4621], ["H", "2a", 0.151, 0.8848, 0.9895], ["H", "2a", 0.2482, 0.9193, 0.2758], ["H", "2a", 0.2442, 0.0285, 0.7211], ["H", "2a", 0.2553, 0.5813, 0.8967], ["H", "2a", 0.2906, 0.1983, 0.6545], ["H", "2a", 0.3416, 0.758, 0.7471], ["H", "2a", 0.398, 0.381, 0.3706], ["H", "2a", 0.5065, 0.7715, 0.4861], ["O", "2a", 0.15, 0.5702, 0.0573], ["N", "2a", 0.0921, 0.3456, 0.13], ["N", "2a", 0.1666, 0.4072, 0.7994], ["N", "2a", 0.2999, 0.4479, 0.1756], ["N", "2a", 0.4975, 0.8538, 0.0935]], "relaxed_in": "r²SCAN+rVV10", "starting_structure": "a measured one from the Crystallography Open Database"}, "values": {"sites": {"C1": {"Vzz_1e21_V_per_m2": 3.51, "asymmetry": 0.42}, "C2": {"Vzz_1e21_V_per_m2": -3.92, "asymmetry": 0.39}, "C3": {"Vzz_1e21_V_per_m2": 2.82, "asymmetry": 0.19}, "C4": {"Vzz_1e21_V_per_m2": 2.51, "asymmetry": 0.57}, "C5": {"Vzz_1e21_V_per_m2": 2.81, "asymmetry": 0.2}, "C6": {"Vzz_1e21_V_per_m2": 1.1, "asymmetry": 0.88}, "C7": {"Vzz_1e21_V_per_m2": -3.18, "asymmetry": 0.59}, "C8": {"Vzz_1e21_V_per_m2": -2.05, "asymmetry": 0.35}, "C9": {"Vzz_1e21_V_per_m2": 3.16, "asymmetry": 0.05}, "C10": {"Vzz_1e21_V_per_m2": -2.28, "asymmetry": 0.14}, "C11": {"Vzz_1e21_V_per_m2": 2.9, "asymmetry": 0.18}, "C12": {"Vzz_1e21_V_per_m2": 3.01, "asymmetry": 0.15}, "C13": {"Vzz_1e21_V_per_m2": 0.75, "asymmetry": 0.78}, "H1": {"Vzz_1e21_V_per_m2": 2.79, "asymmetry": 0.04, "isotope": "2H", "quadrupole_coupling_size_MHz": 0.193, "highest_NQR_line_MHz": 0.147}, "H2": {"Vzz_1e21_V_per_m2": 2.59, "asymmetry": 0.07, "isotope": "2H", "quadrupole_coupling_size_MHz": 0.179, "highest_NQR_line_MHz": 0.137}, "H3": {"Vzz_1e21_V_per_m2": 2.9, "asymmetry": 0.07, "isotope": "2H", "quadrupole_coupling_size_MHz": 0.2, "highest_NQR_line_MHz": 0.153}, "H4": {"Vzz_1e21_V_per_m2": 2.9, "asymmetry": 0.06, "isotope": "2H", "quadrupole_coupling_size_MHz": 0.2, "highest_NQR_line_MHz": 0.153}, "H5": {"Vzz_1e21_V_per_m2": 2.47, "asymmetry": 0.11, "isotope": "2H", "quadrupole_coupling_size_MHz": 0.171, "highest_NQR_line_MHz": 0.133}, "H6": {"Vzz_1e21_V_per_m2": 2.72, "asymmetry": 0.05, "isotope": "2H", "quadrupole_coupling_size_MHz": 0.188, "highest_NQR_line_MHz": 0.144}, "H7": {"Vzz_1e21_V_per_m2": 2.79, "asymmetry": 0.04, "isotope": "2H", "quadrupole_coupling_size_MHz": 0.193, "highest_NQR_line_MHz": 0.147}, "H8": {"Vzz_1e21_V_per_m2": 2.85, "asymmetry": 0.1, "isotope": "2H", "quadrupole_coupling_size_MHz": 0.197, "highest_NQR_line_MHz": 0.152}, "H9": {"Vzz_1e21_V_per_m2": 2.76, "asymmetry": 0.03, "isotope": "2H", "quadrupole_coupling_size_MHz": 0.191, "highest_NQR_line_MHz": 0.145}, "H10": {"Vzz_1e21_V_per_m2": 2.75, "asymmetry": 0.05, "isotope": "2H", "quadrupole_coupling_size_MHz": 0.19, "highest_NQR_line_MHz": 0.145}, "H11": {"Vzz_1e21_V_per_m2": 2.91, "asymmetry": 0.05, "isotope": "2H", "quadrupole_coupling_size_MHz": 0.201, "highest_NQR_line_MHz": 0.154}, "H12": {"Vzz_1e21_V_per_m2": 2.89, "asymmetry": 0.06, "isotope": "2H", "quadrupole_coupling_size_MHz": 0.2, "highest_NQR_line_MHz": 0.153}, "O": {"Vzz_1e21_V_per_m2": 12.9, "asymmetry": 0.07, "isotope": "17O", "quadrupole_coupling_size_MHz": 8.01, "highest_NQR_line_MHz": 2.4}, "N1": {"Vzz_1e21_V_per_m2": -9.5, "asymmetry": 0.42, "Vzz_axis": "at 37° to its shortest bond (to C)", "isotope": "14N", "quadrupole_coupling_size_MHz": 4.7, "highest_NQR_line_MHz": 4.01}, "N2": {"Vzz_1e21_V_per_m2": -4.88, "asymmetry": 0.19, "Vzz_axis": "at 89° to its shortest bond (to C)", "isotope": "14N", "quadrupole_coupling_size_MHz": 2.41, "highest_NQR_line_MHz": 1.93}, "N3": {"Vzz_1e21_V_per_m2": -8.65, "asymmetry": 0.65, "Vzz_axis": "at 39° to its shortest bond (to C)", "isotope": "14N", "quadrupole_coupling_size_MHz": 4.28, "highest_NQR_line_MHz": 3.91}, "N4": {"Vzz_1e21_V_per_m2": -7.7, "asymmetry": 0.13, "Vzz_axis": "at 48° to its shortest bond (to C)", "isotope": "14N", "quadrupole_coupling_size_MHz": 3.81, "highest_NQR_line_MHz": 2.98}}}, "ground_state": {"method": "r²SCAN+rVV10", "program": "dft", "energy_above_hull_meV_per_atom": 241, "magnetic_order": "none"}, "notes_on_the_results": {"notes": ["By Löwdin's projections, N1's p orbital along the axis of Vzz holds 1.56 electrons, and the two across it 1.10 each on average; N3's p orbital along the axis of Vzz holds 1.54 electrons, and the two across it 1.12 each on average; N4's p orbital along the axis of Vzz holds 1.57 electrons, and the two across it 1.18 each on average. These counts move charge from anions to cations, so they compare only between sites with like neighbours, and to about 0.03 electron. In our tests such counts followed large changes of a gradient, but not always those of about 10%.", "Where the asymmetry is near 1, Vzz's sign and axis say little.", "The remaining notes are on the crystal's structure and ground state.", "Its volume ends 7% smaller and its cell's a ends 8% shorter than in the measured structure from which it began. The calculation leaves out thermal and zero-point expansion."]}, "run_times": {"this_property": ["r²SCAN+rVV10 single point with electric field gradients (60 atoms, 80 k-points): 30 s on 16 vCPUs (AMD EPYC).", "r²SCAN+rVV10 single point (60 atoms, 80 k-points): 43 s on 16 vCPUs (AMD EPYC).", "Together these used 19 vCPU-minutes."]}}